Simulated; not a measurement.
{"series": "Adatoms on Ru(0001) with Zr in a quarter of its top layer", "what_changes": "the adatom", "about": "These values are gathered from the members' own records, and the series may have further members that aren't given here. A pair of members is compared in the methods that have both. The methods disagree on it if two put it in opposite orders, each by more than any stated margin, and it's otherwise too close to tell if one is within that margin. Signs are counted likewise. A percentage is null where the mean size is within the margin. Agreement between methods doesn't show that they're right.", "quantities": [{"quantity": "barrier for hopping, in the easiest direction, in eV", "methods_and_checks": ["Plane-wave PAW in the DFT code. Sites and paths were searched on a learned potential that was corrected to each member's first method, and were converged in every semilocal one, while any hybrid's values are single points. A barrier for hopping is the highest saddle on the lowest route that was found from the adatom's lowest site to a copy of it, less that site's energy. On flat faces, mostly of metals, r²SCAN+rVV10's barriers have a median error of 26% against 87 measurements, which misses our mark of 20%. No strained, capped, alloyed or partly covered metal was among them."], "members": [{"member": "Co", "r²SCAN+rVV10": 0.968, "PBEsol": 1.124, "RPBE": 0.96}, {"member": "Cu", "r²SCAN+rVV10": 0.694, "PBEsol": 0.696, "RPBE": 0.556}, {"member": "Mo", "r²SCAN+rVV10": 2.128, "PBEsol": 2.109, "RPBE": 1.974}, {"member": "Ru", "r²SCAN+rVV10": 1.257, "PBEsol": 1.316, "RPBE": 1.155}, {"member": "W", "r²SCAN+rVV10": 2.474, "PBEsol": 2.424, "RPBE": 2.293}], "agreement": {"margin": 0.02, "all methods": {"on_each_member's_sign": {"agree": 5, "disagree": 0}, "on_each_pair's_order": {"agree": 10, "disagree": 0}}, "PBEsol against r²SCAN+rVV10": {"on_each_member's_sign": {"agree": 5, "disagree": 0}, "on_each_pair's_order": {"agree": 10, "disagree": 0}, "mean_difference": 0.0296, "mean_absolute_difference_as_percent_of_the_mean_size": 3.8, "mean_absolute_difference_in_changes_between_members_as_percent_of_their_mean_size": 10.4}, "RPBE against r²SCAN+rVV10": {"on_each_member's_sign": {"agree": 5, "disagree": 0}, "on_each_pair's_order": {"agree": 10, "disagree": 0}, "mean_difference": -0.117, "mean_absolute_difference_as_percent_of_the_mean_size": 7.8, "mean_absolute_difference_in_changes_between_members_as_percent_of_their_mean_size": 8.4}}}, {"quantity": "adsorption energy, in eV", "methods_and_checks": ["Plane-wave PAW in the DFT code. Sites and paths were searched on a learned potential that was corrected to each member's first method, and were converged in every semilocal one, while any hybrid's values are single points. An adsorption energy is from the clean slab and the free atom, and is negative where the atom binds. Against 26 measured adsorption energies of metal atoms, nearly all on metals, r²SCAN+rVV10's median error is 26% (0.53 eV; always guessing the measured median gives 15%), and it binds too strongly in 21. That misses our mark of 10%."], "members": [{"member": "Co", "r²SCAN+rVV10": -4.499, "PBEsol": -5.236, "RPBE": -3.992}, {"member": "Cu", "r²SCAN+rVV10": -3.991, "PBEsol": -3.955, "RPBE": -3.119}, {"member": "Mo", "r²SCAN+rVV10": -5.571, "PBEsol": -6.611, "RPBE": -5.32}, {"member": "Ru", "r²SCAN+rVV10": -5.831, "PBEsol": -6.836, "RPBE": -5.353}, {"member": "W", "r²SCAN+rVV10": -7.418, "PBEsol": -8.207, "RPBE": -6.886}], "agreement": {"margin": 0.02, "all methods": {"on_each_member's_sign": {"agree": 5, "disagree": 0}, "on_each_pair's_order": {"agree": 10, "disagree": 0}}, "PBEsol against r²SCAN+rVV10": {"on_each_member's_sign": {"agree": 5, "disagree": 0}, "on_each_pair's_order": {"agree": 10, "disagree": 0}, "mean_difference": -0.707, "mean_absolute_difference_as_percent_of_the_mean_size": 13.2, "mean_absolute_difference_in_changes_between_members_as_percent_of_their_mean_size": 29.6}, "RPBE against r²SCAN+rVV10": {"on_each_member's_sign": {"agree": 5, "disagree": 0}, "on_each_pair's_order": {"agree": 10, "disagree": 0}, "mean_difference": 0.528, "mean_absolute_difference_as_percent_of_the_mean_size": 9.7, "mean_absolute_difference_in_changes_between_members_as_percent_of_their_mean_size": 15.8}}}]}